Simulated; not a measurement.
{"formula": "Rb2TeS4", "space_group": "C2/m", "property": "relaxed structure and formation energy", "method": {"name": "r²SCAN+rVV10", "program": "dft", "known_error": "On compounds with a large volume per atom in our tests, it missed measured formation enthalpies by 0.06 eV per atom and volumes by 1.7% on average. Its competing phases and elements may have used any of our builds. Put on one zero, their energies agreed within 0.13 meV per atom in nine of ten, but about one magnetic run in fifty ended in another state."}, "notes": ["A learned potential took the relaxation's first steps, and DFT finished it. No distortion of lower symmetry was looked for, except any that an order of spins or orbitals brings, so the crystal may be unstable against one.", "The values with spin–orbit coupling rest on a further run, with no atom moved. All the others leave it out.", "The hull is built from a list of measured and predicted phases of these elements, in the same method. Most of those were relaxed by a learned potential and then loosely by DFT, which in a few left the potential's cell as it was.", "The formation energy is relative to bcc Rb, trigonal Te and orthorhombic S₈.", "Our list of phases has no other structure of this formula, so none was compared.", "The gap in r²SCAN+rVV10 is typically 20 to 30% too narrow, by our tests."], "structure": {"cell": {"a": 10.8, "b": 8.146, "c": 4.997, "beta": 113.5}, "sites": [["Rb", "4i", 0.3228, 0, 0.6883], ["Te", "2a", 0, 0, 0], ["S", "8j", 0.0732, 0.2376, 0.7118]], "relaxed_in": "r²SCAN+rVV10", "before_relaxation": {"source": "a calculated one, made by putting other elements into a structure from the Materials Project or the Crystallography Open Database and relaxing it with the learned potential PET-OMat", "space_group": "C2/m", "cell": {"a": 11.059, "b": 8.436, "c": 5.078, "beta": 111.25}, "sites": [["Rb", "4i", 0.318, 0, 0.6823], ["Te", "2a", 0, 0, 0], ["S", "8j", 0.0662, 0.234, 0.7062]]}}, "values": {"formation_energy_eV_per_atom": -0.755, "energy_above_hull_meV_per_atom": 0, "cohesive_energy_eV_per_atom": 3.11, "band_gap_eV": 1.78, "gap_is_direct": false, "least_direct_gap_eV": 1.89, "density_g_per_cm3": 3.52, "volume_Å3_per_atom": 28.8, "magnetic_order": "none", "formation_energy_with_spin_orbit_eV_per_atom": -0.754, "band_gap_with_spin_orbit_eV": 1.75, "least_direct_gap_with_spin_orbit_eV": 1.87, "dimensions_of_bonding": 3, "is_polar": false, "nearest_neighbours_Å": {"S–S": 2.08, "Te–S": 2.71, "Rb–S": 3.36}, "neighbours": {"Rb": "8 S (2 at 3.36, 4 at 3.41 and 2 at 3.48 Å) and 1 Te at 3.80 Å [1 more Te at 4.35 Å]", "Te": "4 S at 2.71 Å and 2 Rb at 3.80 Å", "S": "1 S at 2.08 Å, 1 Te at 2.71 Å (S–S–Te 106°) and 4 Rb (1 at 3.36, 2 at 3.41 and 1 at 3.48 Å)"}, "shortest_distances_of_other_pairs_Å": {"Rb–Rb": 3.85}, "lowest_mixture_of_other_formulas": [{"formula": "Rb2TeS3", "space_group": "P2_1/c", "share_of_atoms": 0.857, "formation_energy_eV_per_atom": -0.882, "structure_is_by_analogy": true}, {"formula": "S", "share_of_atoms": 0.143}], "energy_above_that_mixture_meV_per_atom": 0}, "notes_on_the_results": {"notes": ["The relaxed crystal is itself among the listed phases, one built by analogy.", "No moments survive from a start with parallel spins.", "The band gap is indirect, from a point near k = (0.58, 0.46, −0.31) to the zone-boundary point k = (1, 0, −0.5). The least direct gap lies at a point near k = (0.68, 0.4, −0.33). Here k is in the reciprocal axes of the conventional cell."]}, "run_times": {"relaxation_and_ground_state": ["The learned potential PET-MAD, first guess at the structure, which DFT may not use (7 atoms): 12 s on 4 vCPUs (AMD EPYC).", "r²SCAN+rVV10 single point, 3 runs (7 atoms): from 3 s (32 k-points) to 9 s (196 k-points) on 4 vCPUs (Intel Xeon 6975P-C), summing to 20 s.", "r²SCAN+rVV10 relaxation (7 atoms, 45 k-points, 6 steps): 31 s on 4 vCPUs (AMD EPYC 7R43).", "r²SCAN+rVV10 single point with band energies, 3 runs (7 atoms, 45 k-points): from 5 s (bands at 30 k-points) to 12 s (bands at 106 k-points) on 4 vCPUs (Intel Xeon), summing to 28 s.", "r²SCAN+rVV10+SOC single point with band energies (7 atoms, 32 k-points, bands at 14 k-points): 13 s on 4 vCPUs (Intel Xeon 6975P-C).", "Together these used 6.9 vCPU-minutes."]}}